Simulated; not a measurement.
{"formula": "NbTe3", "space_group": "Cmcm", "property": "band gap", "method": {"name": "HSE06, without phonons or spin–orbit coupling, but for the values that name the coupling", "program": "dft", "known_error": "In our tests HSE06 closed several narrow gaps, of up to 0.3 eV, and an optical one of 0.75 eV. A zero can also be false where the real crystal has a lower symmetry."}, "notes": ["The calculation keeps the crystal's symmetry, so it could miss a gap that needs orbitals or charges to order, or atoms to pair."], "structure": {"cell": {"a": 3.638, "b": 13.539, "c": 8.71}, "sites": [["Nb", "4c", 0, 0.238, 0.25], ["Te", "4c", 0, 0.5807, 0.25], ["Te", "8f", 0, 0.1488, 0.5649]], "relaxed_in": "r²SCAN+rVV10", "starting_structure": "a calculated one from the Alexandria database"}, "values": {"band_gap_eV": 0.0, "band_gap_with_spin_orbit_eV": 0.0}, "ground_state": {"method": "r²SCAN+rVV10", "program": "dft", "energy_above_hull_meV_per_atom": 17, "band_gap_eV": 0.0, "band_gap_with_spin_orbit_eV": 0.0, "magnetic_order": "none"}, "notes_on_the_results": {"notes": ["When HSE06 is made self-consistent with spin–orbit coupling, there is still no gap."]}, "run_times": {"this_property": ["HSE06 single point with band energies (8 atoms, 81 k-points, bands at 13 k-points): 3.1 min on 16 vCPUs (AMD EPYC).", "HSE06 single point (8 atoms, 81 k-points): 27 s on 16 vCPUs (AMD EPYC).", "r²SCAN+SOC single point with band energies (8 atoms, 144 k-points, with a search for the band edges over many further k-points): 17 s on 16 vCPUs (AMD EPYC).", "HSE06+SOC single point with band energies (8 atoms, 81 k-points, bands at 3 k-points): 5.2 min on 32 vCPUs (AMD EPYC).", "r²SCAN single point, 2 runs (8 atoms): 6 s (40 k-points) and 21 s (450 k-points) on 4 vCPUs (AMD EPYC).", "r²SCAN single point with band energies (8 atoms, 270 k-points, bands at 208 k-points): 12 s on 16 vCPUs (AMD EPYC).", "Together these used 3.9 vCPU-hours."]}}